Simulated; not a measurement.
{"formula": "Y2O2(CN2)", "space_group": "P6_3/mmc", "property": "phonon spectrum", "method": {"name": "harmonic phonons by finite displacements in r²SCAN", "program": "The DFT code for the forces and phonopy 4.13 for the interpolation, with our own scripts for the force constants and sums", "known_error": "In our tests of r²SCAN on insulators without moments, the highest optical frequency at Γ, without any longitudinal shift, was typically 1.3% from the measured one (91 crystals) and the entropy at 298 K 1.2% (62), with nine in ten within about 6 and 4%, but one soft polar mode was 30% too low."}, "notes": ["The force constants are from frozen waves at 8 distinct wavevectors, on a superlattice that is at least 14 Å across.", "The LO–TO splitting is from Born charges and ε∞ found by perturbation theory with r²SCAN.", "The sums over the modes are given whether or not the crystal survives to each temperature, and leave out anharmonicity and thermal expansion.", "An instability between the calculated wavevectors could be missed, as could a weak one to a uniform strain.", "The Debye temperature is that of a Debye spectrum with the same mean frequency, and can lie far from the usual one, which rests on the sound waves.", "The dispersion's lines are in the reciprocal axes of the conventional cell, and run from Γ up to the wave that doubles the primitive cell. A point with * is interpolated, which is least sure for the lowest branches, and can make a real mode imaginary. At ζ = 0 the longitudinal modes have their shift for that direction.", "The remaining notes are on the crystal's structure and ground state.", "The gap in r²SCAN is typically 20 to 30% too narrow, by our tests."], "values": {"has_imaginary_modes": false, "highest_frequency_cm-1": 2229, "optical_frequencies_at_gamma_cm-1": [18, 18, 117, 117, 120, 120, 134, 175, 204, 204, 205, 205, 217, 217, 218, 218, 252, 267, 356, 423, 423, 423, 423, 447, 480, 480, 480, 480, 480, 480, 573, 654, 654, 655, 655, 1327, 1327, 2134, 2229], "frequencies_at_zone_boundary_cm-1": {"A": [13, 13, 13, 13, 77, 77, 119, 119, 119, 119, 204, 204, 204, 204, 217, 217, 217, 217, 221, 221, 346, 346, 423, 423, 423, 423, 480, 480, 480, 480, 480, 480, 573, 573, 654, 654, 654, 654, 1327, 1327, 2228, 2228], "M": [124, 124, 139, 148, 163, 171, 173, 174, 202, 205, 206, 213, 225, 227, 228, 230, 242, 244, 281, 281, 287, 297, 372, 380, 381, 382, 396, 405, 485, 485, 538, 539, 576, 576, 658, 658, 672, 673, 1324, 1324, 2052, 2052], "L": [124, 124, 143, 143, 166, 166, 174, 174, 204, 204, 207, 207, 229, 229, 234, 234, 240, 240, 279, 279, 292, 292, 376, 376, 381, 381, 401, 401, 485, 485, 538, 538, 576, 576, 659, 659, 672, 672, 1324, 1324, 2052, 2052]}, "dispersion_cm-1": {"(ζ, 0, 0)": {"ζ = 0": [0, 0, 0, 18, 18, 117, 117, 120, 120, 134, 175, 204, 205, 205, 217, 217, 218, 218, 252, 252, 267, 356, 423, 423, 423, 447, 480, 480, 480, 480, 480, 480, 573, 574, 654, 655, 655, 670, 1327, 1327, 2134, 2229], "ζ = 1/4": [79, 84, 86, 112, 133, 146, 149, 161, 193, 195, 196, 205, 206, 214, 223, 224, 241, 242, 258, 259, 261, 274, 389, 395, 402, 402, 428, 441, 483, 484, 529, 556, 558, 582, 657, 657, 669, 670, 1326, 1326, 2088, 2107], "ζ = 1/2": [124, 124, 139, 148, 163, 171, 173, 174, 202, 205, 206, 213, 225, 227, 228, 230, 242, 244, 281, 281, 287, 297, 372, 380, 381, 382, 396, 405, 485, 485, 538, 539, 576, 576, 658, 658, 672, 673, 1324, 1324, 2052, 2052]}, "(ζ, ζ, 0)": {"ζ = 0": [0, 0, 0, 18, 18, 117, 117, 120, 120, 134, 175, 204, 205, 205, 217, 217, 218, 218, 252, 252, 267, 356, 423, 423, 423, 447, 480, 480, 480, 480, 480, 480, 573, 574, 654, 655, 655, 670, 1327, 1327, 2134, 2229], "ζ = 1/3*": [152, 152, 152, 152, 172, 200, 200, 205, 215, 215, 215, 226, 226, 237, 244, 244, 246, 249, 258, 258, 267, 267, 367, 374, 374, 374, 378, 378, 504, 506, 553, 553, 556, 556, 667, 667, 667, 667, 1323, 1324, 2044, 2047], "ζ = 1/2": [124, 124, 139, 148, 163, 171, 173, 174, 202, 205, 206, 213, 225, 227, 228, 230, 242, 244, 281, 281, 287, 297, 372, 380, 381, 382, 396, 405, 485, 485, 538, 539, 576, 576, 658, 658, 672, 673, 1324, 1324, 2052, 2052]}, "(0, 0, ζ)": {"ζ = 0": [0, 0, 0, 18, 18, 117, 117, 120, 120, 134, 175, 204, 204, 205, 205, 217, 217, 218, 218, 252, 332, 356, 423, 423, 423, 423, 480, 480, 480, 480, 480, 480, 573, 573, 654, 654, 655, 655, 1327, 1327, 2228, 2229], "ζ = 1/4*": [7, 7, 16, 16, 39, 112, 117, 117, 120, 120, 194, 204, 204, 205, 205, 217, 217, 218, 218, 243, 337, 353, 423, 423, 423, 423, 480, 480, 480, 480, 480, 480, 573, 573, 654, 654, 655, 655, 1327, 1327, 2228, 2229], "ζ = 1/2": [13, 13, 13, 13, 77, 77, 119, 119, 119, 119, 204, 204, 204, 204, 217, 217, 217, 217, 221, 221, 346, 346, 423, 423, 423, 423, 480, 480, 480, 480, 480, 480, 573, 573, 654, 654, 654, 654, 1327, 1327, 2228, 2228]}}, "density_of_states": {"bin_width_cm-1": 200, "percent_of_modes": [20, 40, 20, 10, 0, 0, 5, 0, 0, 0, 5, 0]}, "mean_frequency_cm-1": 462, "mean_frequency_by_element_cm-1": {"Y": 196, "C": 855, "O": 439, "N": 555}, "debye_temperature_of_the_mean_frequency_K": 887, "widest_gap_cm-1": 717, "branch_groups": [{"branches": 22, "range_cm-1": [0, 356], "kinetic_energy_percent": {"Y": 52, "N": 34}}, {"branches": 12, "range_cm-1": [364, 582], "kinetic_energy_percent": {"O": 90}}, {"branches": 4, "range_cm-1": [654, 673], "kinetic_energy_percent": {"C": 65, "N": 34}}, {"branches": 2, "range_cm-1": [1323, 1327], "kinetic_energy_percent": {"N": 100}}, {"branches": 2, "range_cm-1": [2044, 2229], "kinetic_energy_percent": {"C": 71, "N": 29}}], "zero_point_energy_meV_per_atom": 86.0, "vibrational_free_energy_meV_per_atom": {"50 K": 86, "100 K": 85, "200 K": 77, "298 K": 61, "600 K": -19, "1000 K": -178}, "vibrational_entropy_J_per_K_mol_atoms": {"50 K": 0.8, "100 K": 4.0, "200 K": 11.6, "298 K": 18.1, "600 K": 32.2, "1000 K": 43.8}, "isochoric_heat_capacity_J_per_K_mol_atoms": {"50 K": 2.1, "100 K": 7.5, "200 K": 14.5, "298 K": 18.0, "600 K": 21.9, "1000 K": 23.5}, "isochoric_specific_heat_at_298_K_J_per_g_K": 0.503, "mean_on_site_force_constant_N_per_m": {"Y": 243, "C": 870, "O": 194, "N": 489}, "rms_displacement_along_one_axis_at_298_K_Å": {"Y": 0.07, "C": 0.084, "O": 0.08, "N": 0.1}, "rms_displacement_along_one_axis_at_0_K_Å": {"Y": 0.035, "C": 0.057, "O": 0.053, "N": 0.064}, "rms_displacement_by_axis_at_298_K_Å": {"Y": {"c": 0.069, "perpendicular to c": 0.07}, "C": {"c": 0.074, "perpendicular to c": 0.089}, "O": {"c": 0.08, "perpendicular to c": 0.079}, "N": {"c": 0.075, "perpendicular to c": 0.111}}}, "structure": {"cell": {"a": 3.707, "c": 16.368}, "sites": [["Y", "4f", "1/3", "2/3", 0.0887], ["C", "2b", 0, 0, 0.25], ["O", "4f", "1/3", "2/3", 0.5516], ["N", "4e", 0, 0, 0.175]], "relaxed_in": "r²SCAN", "starting_structure": "a calculated one from the Materials Project"}, "ground_state": {"method": "r²SCAN", "program": "dft", "energy_above_hull_meV_per_atom": 0, "magnetic_order": "none"}, "notes_on_the_results": {"notes": ["The optical frequencies at Γ are without the shift of the longitudinal modes, which takes none above the highest.", "The zone's boundary is listed only where a wave doubles the cell. The softest mode there has 72% of its kinetic energy on Y, 13% on O and 12% on N, and moves the atoms mostly perpendicular to c."]}, "run_times": {"this_property": ["r²SCAN single point, 9 runs (14 atoms, 96 k-points): 10 to 21 s each on 4 vCPUs (AMD EPYC), summing to 2.9 min.", "r²SCAN single point, 44 runs: from 13 s (28 atoms, 48 k-points) to 38 s (56 atoms, 24 k-points) on 16 vCPUs (AMD EPYC), summing to 17 min.", "r²SCAN DFPT permittivity and Born charges with their ground state (14 atoms, 72 k-points, further k-points of its own for the field's response): 12 s on 16 vCPUs (AMD EPYC).", "phonopy, phonon spectrum and thermal properties from given force constants (14 atoms): 6 s on 4 vCPUs (Intel Xeon).", "phonopy, phonon density of states from given force constants (14 atoms): 3 s on 4 vCPUs (Intel Xeon).", "phonopy, phonon dispersion from given force constants (14 atoms): 2 s on 4 vCPUs (Intel Xeon).", "Together these used 4.9 vCPU-hours."]}}